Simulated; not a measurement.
{"step": "SiCl2OCH(CH3)2* → SiClOCH(CH3)2* + Cl*", "face": "C49-TiSi₂(021)", "about": "Part of a network of reactions for the thermal atomic layer deposition of TiSi2 on itself. The slab was cut from the crystal at rev-vdW-DF2's lattice (a = 3.537, b = 13.585, c = 3.572 Å), and is 8.6 Å thick, with its lowest 56% of atoms held and Si outermost. In rev-vdW-DF2 it had the lowest surface energy, by only 0.1%, of 34 endings of 9 low-index faces that aren't polar, each in its smallest cell, at chemical potentials midway between those of the film's equilibria with its two neighbouring solids. In rev-vdW-DF2's tests of this slab with Cl, CO and an adatom, a finer k-mesh than the energies' moved an energy of adsorption by up to 0.010 eV (0.7%), a wider cell (where the site was the same) by 0.01 eV (0.8%), and more held layers by 0.04 eV (3.3%), where the percentages are of those energies' mean size. By rev-vdW-DF2's static energies this ending would take up more Si even at the film's Si-poor limit, so a lone fragment here binds to a face that would probably be partly covered. The solid TiSi2 of a cycle's reactions is the usual form, against which this one's static energy is -0.015 eV an atom in rev-vdW-DF2. The film is taken to be this form of the crystal, though it may grow in another, or be amorphous.", "method": "Plane-wave PAW DFT in our DFT code. rev-vdW-DF2 made the structures and vibrations, from starts that learned potentials proposed, and r²SCAN+rVV10, optB88-vdW and RPBE are single points on those structures. optB88-vdW is close kin to rev-vdW-DF2, so their agreement shows little, and RPBE has no dispersion, so it binds large fragments too weakly. A star marks what is adsorbed. Each fragment is alone in its cell on a clean face, where a film that grows is crowded and rough. Energies are electronic, with no zero-point energy unless they say so. The slab is Ti30Si60, with its lowest 50 atoms held, in a cell of 1.36 nm² by 25 Å, with a dipole correction. Its k-mesh is 2×2 shifted for structures and 3×3 for energies, which are extrapolated from a Gaussian smearing of 0.2 eV. Each energy had a search for lower electronic states. rev-vdW-DF2's also tested for a magnet, and the other methods have spin only where it found one. Wavenumbers are with the slab held still, so by the reduced mass the stretch of a bond to one of its atoms is too low, by up to about half where that atom is much the lighter. Reactants and products are each at their lowest found, and apart, from runs that aren't among those timed here. Atoms count as bonded within 1.22 times the sum of their covalent radii plus 0.1 Å, and hollows of different stacking aren't told apart.", "search": "The learned potential PET-MAD began 18 scans and 40 guesses with the bonds half made, and refined the lowest, which it also tried at 24 other places. Another learned potential climbed from 32 copies of the lowest tops. DFT tried 4 of the lowest paths, and a lower one may exist. Moves between sites and conformers are taken to be faster than the step. One calculator jumped between all these structures, which is the likely cause of any warning on its trajectory's energy.", "known_errors": ["Against 15 barriers of small molecules on Ru, Rh, Ir and NiAl, derived from measurements (three are those of functionals that match molecular beams, one of them RPBE), the mean absolute error was 0.41 eV (46% of the mean size) in rev-vdW-DF2, 0.50 (55%) in r²SCAN+rVV10, 0.35 (39%) in optB88-vdW and 0.16 (18%) in RPBE. On average rev-vdW-DF2 put the 7 from the gas 0.56 eV (77%) too low, the 5 splittings on the surface 0.29 eV (31%) too low and the 3 recombinations 0.28 eV (22%) too high. In rev-vdW-DF2, 29 differences between them of over 0.2 eV (0.87 on average) were 58% off, and 86% had the right sign. So rev-vdW-DF2 missed our pass mark (0.2 eV and 25%, with differences under 50% off and 85% right in sign). RPBE met it. Trends between faces are barely tested. No measured case had a halogen, a precursor or a large ligand, or was on Mo or a silicide.", "A random 162 steps were searched again on PET-MAD alone, about three times as hard and from another seed. In rev-vdW-DF2 its top was over 0.1 eV lower (about 14% of a typical barrier) in 24, and that much higher in 11. Only 10 of the lower ones were converged saddles that lead to the products, and those were at most 0.5 eV lower.", "As a test of the program alone, VASP made r²SCAN+rVV10 single points on the same structures for 1099 steps of smaller fragments without spin. Its barriers differed from our DFT code's by a mean 0.004 eV (0.6% of their mean size), and by at most 0.03."], "outcome": "The top is a saddle that was converged on DFT's forces, with a negative curvature along its mode. DFT relaxations from its two sides gave the structures before and after it. Those could stop at 0.05 eV/Å, so either may be a shelf and no true minimum.", "top_above_the_reactants_eV": {"rev-vdW-DF2": 0.34, "r²SCAN+rVV10": 0.49, "optB88-vdW": 0.44, "RPBE": 0.32, "range": "0.17 eV, 43% of their mean size (0.15 eV without RPBE)"}, "reaction_energy_eV": {"rev-vdW-DF2": -0.42, "r²SCAN+rVV10": -0.47, "optB88-vdW": -0.32, "RPBE": -0.5, "range": "0.18 eV, 42% of their mean size (0.15 eV without RPBE)", "signs": "agree"}, "rates": {"about": "By transition-state theory, at kT/h over the highest in free energy of the top and the two sides, with no tunnelling, diffusion or count of equivalent paths. Where two fragments meet, a constant is per site, and is to be multiplied by both coverages. The adsorbate's atoms vibrate harmonically on a rigid slab, with imaginary modes and those under 50 cm⁻¹ raised to that, which understates the entropy of what is loosely bound.", "°C": [200, 300, 400], "forward": {"rev-vdW-DF2_zero_point_change_to_the_top_eV": -0.05, "rev-vdW-DF2_prefactor_over_the_top_at_300_°C_per_s": "6.6e+12", "log10_rate_constant_per_s": {"rev-vdW-DF2": [9.7, 10.3, 10.7], "r²SCAN+rVV10": [8.1, 8.9, 9.5], "optB88-vdW": [8.6, 9.3, 9.9], "RPBE": [9.8, 10.4, 10.8], "range": [1.7, 1.5, 1.3], "range_without_RPBE": [1.6, 1.4, 1.2]}}, "backward": {"rev-vdW-DF2_zero_point_change_to_the_top_eV": -0.02, "rev-vdW-DF2_prefactor_over_the_top_at_300_°C_per_s": "2.7e+12", "log10_rate_constant_per_s": {"rev-vdW-DF2": [4.5, 5.9, 6.9], "r²SCAN+rVV10": [2.4, 4.1, 5.4], "optB88-vdW": [4.5, 5.9, 6.9], "RPBE": [3.8, 5.4, 6.4], "range": [2.1, 1.8, 1.5], "range_without_RPBE": [2.1, 1.8, 1.5]}}}, "in_rev-vdW-DF2": {"apart": {"SiCl2OCH(CH3)2*": "Si to 1 Si", "SiClOCH(CH3)2*": "Si to 2 Si", "Cl*": "Cl to 1 Si and 1 Ti"}, "along_the_path": {"before": {"eV_against_the_top_on_the_structures_mesh": -0.15, "parting_Si12–Cl13_Å": 2.16, "bonded": "O to 1 Si; Si to 1 Si and 1 Ti"}, "top": {"eV_against_the_top_on_the_structures_mesh": 0.0, "parting_Si12–Cl13_Å": 2.62, "bonded": "O to 1 Si; Si to 2 Si and 1 Ti; Cl to 1 Si"}, "after": {"eV_against_the_top_on_the_structures_mesh": -0.1, "parting_Si12–Cl13_Å": 3.34, "bonded": "O to 1 Si; Si to 2 Si and 1 Ti; Cl to 1 Si"}}, "at_the_top": {"bonds_to_the_slab_Å": {"O11–Si(s)": [1.93], "Si12–Ti(s)": [2.52], "Si12–Si(s)": [2.61, 2.74], "Cl13–Si(s)": [2.28]}, "own_bonds_Å": {"C1–C5": 1.51, "C5–C7": 1.51, "C5–O11": 1.5, "O11–Si12": 1.75, "Si12–Cl13": 2.62, "Si12–Cl14": 2.09}, "bader_charge_e": -0.89, "bader_charges_e": {"C1": 0.02, "C5": 0.39, "C7": 0.03, "O11": -1.42, "Si12": 1.37, "Cl13": -0.68, "Cl14": -0.73}, "work_function_eV": {"clean": 4.95, "with_it": 4.5}, "d_band_centre_of_the_bonded_atoms_when_clean_eV": 1.01, "largest_move_of_a_slab_atom_Å": 0.12, "wavenumbers_cm-1": "114i 29 56 63 70 76 114 124 140 171 181 223 237 252 319 343 418 443 504 606 790 872 907 917 1074 1131 1160 1316 1317 1356 1370 1424 1428 1439 1449 2942 2946 2974 3009 3018 3025 3027", "structure_Å": "C1 0.00 0.00 3.27; H2 0.02 -0.39 4.30; H3 -1.03 0.32 3.05; H4 0.27 -0.82 2.59; C5 0.97 1.16 3.16; H6 0.67 1.98 3.82; C7 2.42 0.79 3.38; H8 2.73 -0.01 2.69; H9 3.08 1.66 3.24; H10 2.55 0.42 4.41; O11 0.84 1.74 1.79; Si12 0.75 3.40 1.23; Cl13 -1.64 3.56 2.29; Cl14 1.49 4.47 2.86; Si(s) 0.47 0.93 0.07; Ti(s) 0.23 3.29 -1.24; Si(s) 2.87 3.53 -0.28; Si(s) -2.14 3.20 0.09"}}, "run_times": ["a search for a fragment's poses with the learned potential PET-MAD (104 atoms): 949 s on 16 vCPUs (AMD EPYC).", "a search for a step's saddles with the learned potential PET-MAD (104 atoms): 1,938 s on 16 vCPUs (AMD EPYC).", "rev-vdW-DF2 search for a saddle and its ends in our DFT code, with the learned potential PET-MAD choosing the steps, 2 runs (104 atoms): 542 to 755 s each on 16 vCPUs (AMD EPYC, Intel Xeon).", "rev-vdW-DF2 relaxation of a slab in our DFT code (90 atoms): 52 s on 16 vCPUs (Intel Xeon).", "rev-vdW-DF2 single point on a slab in our DFT code, with a search for lower electronic states, 3 runs (90 to 104 atoms): 31 to 427 s each on 16 vCPUs (AMD EPYC, Intel Xeon).", "r²SCAN+rVV10 single point on a slab in our DFT code, with a search for lower electronic states, 2 runs (90 to 104 atoms): 119 to 498 s each on 16 vCPUs (AMD EPYC, Intel Xeon).", "optB88-vdW single point on a slab in our DFT code, with a search for lower electronic states, 2 runs (90 to 104 atoms): 33 to 75 s each on 16 vCPUs (AMD EPYC).", "RPBE single point on a slab in our DFT code, with a search for lower electronic states, 2 runs (90 to 104 atoms): 44 to 62 s each on 16 vCPUs (AMD EPYC, Intel Xeon).", "searches for saddles and their ends with a learned potential, and not DFT (104 atoms): 19 s on one shared H100.", "rev-vdW-DF2 force constants of an adsorbate by finite differences in our DFT code, 3 runs (104 atoms): 364 to 974 s each on 16 vCPUs (AMD EPYC, Intel Xeon)."]}